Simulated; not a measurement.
{"formula": "Nb5Pd4Au", "space_group": "P4/mmm", "property": "Bader charges", "method": {"name": "r²SCAN, with Bader's analysis of the density", "program": "our DFT code", "known_error": "In our tests on over 100 crystals, our DFT code's and VASP's mean charges of an element differed by 0.01 e in the median, and by about 0.3 e at most, in perchlorates, where our DFT code's match a calculation with all the electrons."}, "notes": ["A Bader charge is not an oxidation state: in a salt it's usually smaller, and in an alloy it also counts how the atoms share the space.", "Our own script averages the atoms' charges, and gives any maximum of the density on a bond between two like atoms of a non-metal or metalloid to those atoms.", "Electrons between the atoms, as in an electride, count as an atom's unless the density has a maximum there.", "The values leave out spin–orbit coupling."], "values": {"mean_charges_e": {"Nb": 0.91, "Pd": -0.91, "Au": -0.93}, "mean_basin_volumes_Å3": {"Nb": 14.5, "Pd": 17.8, "Au": 19.7}}, "structure": {"cell": {"a": 2.805, "c": 20.752}, "sites": [["Nb", "1a", 0, 0, 0], ["Nb", "2g", 0, 0, 0.1978], ["Nb", "2g", 0, 0, 0.395], ["Pd", "2h", 0.5, 0.5, 0.099], ["Pd", "2h", 0.5, 0.5, 0.2969], ["Au", "1d", 0.5, 0.5, 0.5]], "relaxed_in": "r²SCAN", "starting_structure": "a calculated one from the Alexandria database"}, "ground_state": {"method": "r²SCAN", "program": "our DFT code", "energy_above_hull_meV_per_atom": 49, "magnetic_order": "none"}, "run_times": {"this_property": ["Our DFT code, r²SCAN single point with Bader charges (10 atoms, 676 k-points): 33 s on 4 vCPUs (AMD EPYC)."]}}